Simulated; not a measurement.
{"formula": "C7H7N2NdO8", "space_group": "P-1", "property": "Bader charges", "method": {"name": "r²SCAN+rVV10, with Bader's analysis of the density", "program": "our DFT code", "known_error": "In our tests on ten compounds of lanthanides with 4f in the core, our DFT code's charge on the lanthanide was 0.03 to 0.08 e higher than VASP's, and no other element's differed by more."}, "notes": ["Sites are numbered by element in the order of the structure's list, and are given only where an element's atoms differ by 0.05 e or more.", "A Bader charge is not an oxidation state: in a salt it's usually smaller, and in an alloy it also counts how the atoms share the space.", "Our own script averages the atoms' charges, and gives any maximum of the density on a bond between two like atoms of a non-metal or metalloid to those atoms.", "The remaining notes are on the crystal's structure and ground state.", "Nd is calculated as trivalent, with its 4f electrons held in the core, so their moment and levels are left out. Its PAW file is pslibrary's, regenerated with an added f projector that was set by agreement with VASP.", "The gap in r²SCAN+rVV10 is usually too narrow, but the 4f levels that are left out, above all Pr's and Tb's, can really lie inside a wide gap, and make the real one narrower still."], "structure": {"cell": {"a": 7.787, "b": 8.568, "c": 8.639, "alpha": 115.43, "beta": 100.33, "gamma": 97.49}, "sites": [["Nd", "2i", 0.1609, 0.4182, 0.1766], ["C", "2i", 0.0726, 0.9951, 0.072], ["C", "2i", 0.1081, 0.3452, 0.7515], ["C", "2i", 0.227, 0.2211, 0.7469], ["C", "2i", 0.2429, 0.0895, 0.5889], ["C", "2i", 0.4198, 0.131, 0.9038], ["C", "2i", 0.4349, -0.0022, 0.7453], ["C", "2i", 0.4405, 0.5239, 0.5655], ["O", "2i", 0.0058, 0.3243, 0.6123], ["O", "2i", 0.0571, 0.849, 0.0761], ["O", "2i", 0.0785, 0.7026, 0.715], ["O", "2i", 0.1127, 0.4672, 0.9039], ["O", "2i", 0.1931, 0.1325, 0.1733], ["O", "2i", 0.2816, 0.5239, 0.5023], ["O", "2i", 0.3009, 0.7238, 0.2508], ["O", "2i", 0.4903, 0.4407, 0.2779], ["N", "2i", 0.3125, 0.2393, 0.9045], ["N", "2i", 0.3446, 0.976, 0.5888], ["H", "2i", 0.023, 0.7165, 0.6124], ["H", "2i", 0.1602, 0.6283, 0.6651], ["H", "2i", 0.172, 0.0748, 0.4613], ["H", "2i", 0.2287, 0.7717, 0.1848], ["H", "2i", 0.3251, 0.8123, 0.3784], ["H", "2i", 0.495, 0.152, 0.0321], ["H", "2i", 0.4767, 0.0901, 0.2545]], "relaxed_in": "r²SCAN+rVV10", "starting_structure": "a measured one from the Crystallography Open Database"}, "values": {"mean_charges_e": {"Nd": 2.34, "C": 1.08, "O": -1.27, "N": -1.29, "H": 0.41}, "charges_of_unlike_sites_e": {"C1": 1.75, "C2": 1.75, "C3": 0.56, "C4": 0.58, "C5": 0.6, "C6": 0.58, "C7": 1.74, "H1": 0.63, "H2": 0.63, "H3": 0.11, "H4": 0.63, "H5": 0.63, "H6": 0.11, "H7": 0.12}, "mean_basin_volumes_Å3": {"Nd": 15.7, "C": 7.5, "O": 15.7, "N": 13.9, "H": 3.6}}, "ground_state": {"method": "r²SCAN+rVV10", "program": "our DFT code", "energy_above_hull_meV_per_atom": 147, "magnetic_order_without_4f_moments": "none"}, "run_times": {"this_property": ["Our DFT code, r²SCAN+rVV10 single point with Bader charges (50 atoms, 96 k-points): 50 s on 16 vCPUs (AMD EPYC)."]}}